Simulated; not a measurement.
{"formula": "LaCuPb", "space_group": "P6_3/mmc", "property": "plasma frequency and Fermi velocity", "method": {"name": "r²SCAN", "program": "The DFT code and BoltzTraP2 26.3.1", "known_error": "In our tests on 28 metals, its plasma frequencies missed the measured ones by 13% in the median and were mostly too high, most of all in the magnets Fe and FeSn, at 1.7 and 2.6 times the measured."}, "notes": ["BoltzTraP2 interpolated the bands from 120 irreducible k-points. The sums over the Fermi surface are at 300 K, without spin–orbit coupling. The plasma frequency is Drude's, unscreened. All electrons are taken to have one mean free path λ, which isn't calculated. Correlations that make electrons heavier are left out.", "The remaining notes are on the crystal's structure and ground state.", "A real form can lie above another if it is made at high pressure or temperature. DFT can also misrank two forms, as r²SCAN puts rutile above anatase, and hcp Co above bcc."], "values": {"plasma_frequency_eV": 1.99, "rms_fermi_velocity_1e5_m_per_s": 4.96, "resistivity_times_mean_free_path_1e-16_ohm_m2": 65.9, "lowest_plasma_frequency_eV": 1.35, "highest_plasma_frequency_eV": 2.24, "resistivity_times_mean_free_path_along_best_axis_1e-16_ohm_m2": 53.4, "resistivity_times_mean_free_path_along_worst_axis_1e-16_ohm_m2": 123}, "structure": {"cell": {"a": 4.641, "c": 8.328}, "sites": [["La", "2a", 0, 0, 0], ["Cu", "2c", "1/3", "2/3", 0.25], ["Pb", "2d", "1/3", "2/3", 0.75]], "relaxed_in": "r²SCAN", "starting_structure": "a calculated one from the Materials Project"}, "ground_state": {"method": "r²SCAN", "program": "dft", "energy_above_hull_meV_per_atom": 33, "magnetic_order": "none"}, "notes_on_the_results": {"notes": ["The plasma frequency is 2.24 eV in the ab plane and 1.35 along c, with a root mean square of 1.99. On their own k-mesh, these sums have 0.16 states per eV and atom at the Fermi level.", "The resistivity times λ is 53.4 × 10⁻¹⁶ Ω m² in the ab plane and 123 along c, with a harmonic mean of 65.9.", "The remaining notes are on the crystal's structure and ground state.", "The crystal lies 33 meV per atom above another structure of this formula, one from Alexandria in space group F-43m.", "Spin–orbit coupling takes the ground state's density of states at the Fermi level from 0.16 to 0.19 per eV per atom."]}, "run_times": {"this_property": ["r²SCAN single point with band energies, 2 runs (6 atoms, 405 k-points): 13 s (bands at 56 k-points) and 23 s (bands at 120 k-points) on 4 vCPUs (AMD EPYC).", "r²SCAN single point with band energies (6 atoms, 405 k-points, bands at 320 k-points): 13 s on 16 vCPUs (AMD EPYC).", "BoltzTraP2, band interpolation and Boltzmann transport, 2 runs (6 atoms, 6 bands): 3 s (56 irreducible k-points) and 4 s (120 irreducible k-points) on 4 vCPUs (AMD EPYC).", "Together these used 6.3 vCPU-minutes."]}}